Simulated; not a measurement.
{"formula": "Na4GaCl5", "space_group": "C2/m", "property": "relaxed structure and formation energy", "method": {"name": "r²SCAN", "program": "dft", "known_error": "On oxides and halides in our tests, it missed measured formation enthalpies by 0.07 eV per atom and volumes by 1% on average. Its competing phases and elements may have used any of our builds. Put on one zero, their energies agreed within 0.13 meV per atom in nine of ten, but about one magnetic run in fifty ended in another state."}, "notes": ["A learned potential took the relaxation's first steps, and DFT finished it. No distortion of lower symmetry was looked for, except any that an order of spins or orbitals brings, so the crystal may be unstable against one.", "The hull is built from a list of measured and predicted phases of these elements, in the same method. Most of those were relaxed by a learned potential and then loosely by DFT, which in a few left the potential's cell as it was.", "A label such as Na1 counts that element's sites, in the structure's order.", "The formation energy is relative to bcc Na, α-Ga and Cl₂ molecules.", "Our list of phases has no other structure of this formula, so none was compared.", "The gap of a halide in r²SCAN is typically 25 to 35% too narrow, by our tests."], "values": {"formation_energy_eV_per_atom": -1.805, "energy_above_hull_meV_per_atom": 68, "cohesive_energy_eV_per_atom": 3.17, "band_gap_eV": 4.02, "gap_is_direct": false, "least_direct_gap_eV": 4.24, "density_g_per_cm3": 2.42, "volume_Å3_per_atom": 23.24, "magnetic_order": "none", "dimensions_of_bonding": 3, "is_polar": false, "nearest_neighbours_Å": {"Na–Cl": 2.79, "Ga–Cl": 2.95}, "neighbours": {"Na1": "6 Cl at 2.79 to 2.88 Å [NaCl₆ octahedron, angles 86 to 95°]", "Na2": "6 Cl at 2.80 to 2.85 Å [NaCl₆ octahedron, angles 87 to 94°]", "Ga": "6 Cl (2 at 2.95 and 4 at 2.98 Å) [GaCl₆ octahedron, angles 84 to 96°]", "Cl1": "6 Na (4 at 2.82 and 2 at 2.85 Å)", "Cl2": "5 Na (1 at 2.80, 2 at 2.83 and 2 at 2.85 Å) and 1 Ga at 2.95 Å", "Cl3": "4 Na (2 at 2.79, 1 at 2.83 and 1 at 2.88 Å) and 2 Ga at 2.98 Å"}, "shortest_distances_of_other_pairs_Å": {"Na–Na": 3.98, "Na–Ga": 4.0}, "lowest_mixture_of_other_formulas": [{"formula": "NaCl", "space_group": "Fm-3m", "share_of_atoms": 0.7, "formation_energy_eV_per_atom": -2.098, "structure_is_from": "the Materials Project"}, {"formula": "NaGaCl3", "space_group": "P2_1/m", "share_of_atoms": 0.25, "formation_energy_eV_per_atom": -1.616, "structure_is_by_analogy": true}, {"formula": "Ga", "share_of_atoms": 0.05}], "energy_above_that_mixture_meV_per_atom": 68}, "structure": {"cell": {"a": 13.43, "b": 4.008, "c": 9.946, "beta": 119.77}, "sites": [["Na", "4i", 0.2034, 0, 0.7949], ["Na", "4i", 0.404, 0, 0.6013], ["Ga", "2a", 0, 0, 0], ["Cl", "2c", 0, 0, 0.5], ["Cl", "4i", 0.204, 0, 0.3115], ["Cl", "4i", 0.3914, 0, 0.1091]], "relaxed_in": "r²SCAN", "before_relaxation": {"source": "a calculated one from the Alexandria database", "space_group": "C2/m", "cell": {"a": 13.591, "b": 4.069, "c": 10.056, "beta": 119.69}, "sites": [["Na", "4i", 0.2024, 0, 0.7953], ["Na", "4i", 0.4033, 0, 0.6008], ["Ga", "2a", 0, 0, 0], ["Cl", "2c", 0, 0, 0.5], ["Cl", "4i", 0.204, 0, 0.3103], ["Cl", "4i", 0.3927, 0, 0.1083]]}}, "notes_on_the_results": {"notes": ["Through its 6 Cl, Na1 shares edges with 9 Na and 3 Ga, and corners with 4 Na (Na–Cl–Na 172 to 180°) and 2 Ga. Through its 6 Cl, Na2 shares edges with 10 Na and 2 Ga, and corners with 5 Na (Na–Cl–Na 172 to 180°) and 1 Ga. Through its 6 Cl, Ga shares edges with 10 Na and 2 Ga, and corners with 6 Na.", "No moments survive from a start with parallel spins.", "The band gap is indirect, from a point near k = (0.06, 0.22, 0.48) to the zone-boundary point k = (0.5, 0.5, −0.5). The least direct gap lies at the zone-boundary point k = (0.5, 0.5, −0.5). Here k is in the reciprocal axes of the conventional cell."]}, "run_times": {"relaxation_and_ground_state": ["The learned potential PET-MAD, first guess at the structure, which DFT may not use (10 atoms): 14 s on 4 vCPUs (AMD EPYC).", "r²SCAN single point (10 atoms, 48 k-points, spin-polarised): 15 s on 4 vCPUs (Intel Xeon).", "r²SCAN relaxation (10 atoms, 48 k-points, 5 steps): 21 s on 4 vCPUs (Intel Xeon).", "r²SCAN relaxation (10 atoms, 189 k-points, 2 steps): 7 s on 16 vCPUs (Intel Xeon).", "r²SCAN single point with band energies (10 atoms, 48 k-points, bands at 91 k-points): 10 s on 16 vCPUs (Intel Xeon).", "r²SCAN single point with band energies, 3 runs (10 atoms, 48 k-points): from 8 s (bands at 52 k-points) to 13 s (bands at 15 k-points) on 4 vCPUs (Intel Xeon), summing to 29 s.", "Together these used 9.8 vCPU-minutes."]}}